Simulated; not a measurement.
{"material": "amorphous Hf₀.₆Al₀.₄O₁.₈ on InP", "family": "amorphous insulators on silicon, germanium and other cubic channels", "design": {"channel": "InP", "host": "Hf", "guest": "Al", "share": 0.4, "nitrogen": 0}, "what": "one cell of amorphous Hf₀.₆Al₀.₄O₁.₈", "formula": "Al16Hf24O72", "method": "Quenched from the melt with the learned potential PET-MAD, which also gave the vibrations, and relaxed with its cell in r²SCAN (our DFT code). The gap with vibrations is from one snapshot, so its difference from the gap at rest is noisy. A gap is at Γ. It passes over one filled level for every 20 anions, and up to as many empty ones that are spread over fewer than ten atoms. The optical permittivity is from r²SCAN in VASP.", "check_against_measurements": {"summary": "This method failed its check, against internal photoemission from one group on 12 channels and photoemission from seven groups on silicon. Between channels, a change in the insulator's conduction edge over the channel's valence edge was 0.68 eV off (root mean square), where 0.5 was allowed and predicting no change gives 0.70. A change of insulator was 0.69 eV off for electrons, against 0.64, and 0.87 for holes, against 0.92. Without silica, both were about twice as far off as predicting no change. Against internal photoemission, the conduction edges of insulators other than silica lay 0.5 eV too low on silicon, on average, and 0.5 eV too high on germanium. Barriers for holes were 0.7 eV too high on average, and Al₂O₃'s and HfO₂'s on silicon 0.9 to 2.3 eV too high. Nine of the alloy channels weren't compared, SiGe among them. The channel's gap, which the barrier for electrons subtracts, is unchecked, as are the density, the permittivity and the bonds.", "properties": {}}, "caveats": ["By our own rule, a cell is partly crystallised if its cations' strongest Bragg peak is over half a perfect crystal's. Glassy ones have 0.15 to 0.4 of it, and some lie between.", "The hybrid's gaps of these glasses can miss those of real films by about 2 eV either way. Silica's is 9.9 eV against a measured 8.9 (Afanas'ev and Stesmans, 2000)."], "quench_ps": 14.1, "partly_crystallised": false, "density_g_cm3": 6.984, "optical_permittivity_zz": 3.596, "gap_ev": {"r2scan": 4.588, "hse06": 5.66, "dielectric_dependent_pbe0": 6.682, "dielectric_dependent_pbe0_with_vibrations": 6.425}, "cations": {"Al": {"anions_around": 4.5, "median_bond_angstrom": 1.806}, "Hf": {"anions_around": 6.292, "median_bond_angstrom": 2.101}}, "largest_force_left_ev_angstrom": 0.035, "structure_from_learned_potential": {"lattice_angstrom": [[11.218, 0.0, 0.0], [0.0, 11.218, 0.0], [0.0, 0.0, 11.218]], "sites_fractional": [["O", 0.9636, 0.8597, 0.4687], ["O", 0.6428, 0.786, 0.3612], ["O", 0.6284, 0.0749, 0.3424], ["Hf", 0.0379, 0.5859, 0.1837], ["Al", 0.0132, 0.4107, 0.5948], ["O", 0.5581, 0.3603, 0.688], ["O", 0.7747, 0.6021, 0.3236], ["Hf", 0.3516, 0.5946, 0.8835], ["Al", 0.3438, 0.2291, 0.1142], ["O", 0.4551, 0.2902, 0.0214], ["Al", 0.3566, 0.5503, 0.2162], ["O", 0.8201, 0.0417, 0.0236], ["O", 0.8455, 0.3619, 0.889], ["Al", 0.8559, 0.3869, 0.183], ["Al", 0.7414, 0.0969, 0.6854], ["Al", 0.5786, 0.8021, 0.8328], ["Hf", 0.0221, 0.9515, 0.6195], ["O", 0.0069, 0.6646, 0.3312], ["Hf", 0.5897, 0.6064, 0.3319], ["O", 0.5958, 0.9524, 0.8865], ["O", 0.9068, 0.8352, 0.9098], ["O", 0.4115, 0.4108, 0.5202], ["Hf", 0.8201, 0.7672, 0.3832], ["Hf", 0.0622, 0.7685, 0.8562], ["O", 0.2469, 0.2938, 0.3894], ["O", 0.8735, 0.6255, 0.5203], ["O", 0.4784, 0.208, 0.4898], ["Al", 0.0139, 0.9648, 0.3341], ["O", 0.1186, 0.0245, 0.464], ["O", 0.4842, 0.7245, 0.9291], ["O", 0.8577, 0.3996, 0.5707], ["O", 0.4543, 0.9014, 0.4945], ["O", 0.7007, 0.5492, 0.6819], ["O", 0.3592, 0.9762, 0.832], ["O", 0.9983, 0.7236, 0.0704], ["Hf", 0.1832, 0.0401, 0.8549], ["Hf", 0.4485, 0.9811, 0.6671], ["O", 0.6089, 0.1153, 0.0487], ["O", 0.4748, 0.1534, 0.7369], ["O", 0.6232, 0.4547, 0.9074], ["O", 0.7324, 0.7976, 0.565], ["Al", 0.6094, 0.122, 0.486], ["O", 0.0454, 0.4005, 0.7462], ["O", 0.896, 0.8747, 0.2538], ["O", 0.6105, 0.6044, 0.1374], ["O", 0.7369, 0.1934, 0.5518], ["Hf", 0.5583, 0.436, 0.0659], ["Hf", 0.4803, 0.7479, 0.1072], ["O", 0.0829, 0.179, 0.928], ["O", 0.6189, 0.0241, 0.6113], ["Hf", 0.2797, 0.9119, 0.4403], ["O", 0.1598, 0.8681, 0.3036], ["O", 0.1199, 0.9203, 0.9814], ["O", 0.3101, 0.7951, 0.0929], ["O", 0.1958, 0.2734, 0.1461], ["Al", 0.1641, 0.3653, 0.2757], ["Al", 0.0629, 0.2712, 0.0525], ["O", 0.5289, 0.8184, 0.6876], ["Al", 0.4373, 0.2785, 0.6317], ["O", 0.1325, 0.8974, 0.7534], ["O", 0.9143, 0.2583, 0.1004], ["Hf", 0.1936, 0.3157, 0.8231], ["O", 0.6397, 0.4808, 0.4556], ["O", 0.0823, 0.4098, 0.9765], ["O", 0.0174, 0.4065, 0.2387], ["O", 0.4221, 0.5944, 0.7264], ["O", 0.4263, 0.2218, 0.2501], ["O", 0.7153, 0.724, 0.8426], ["O", 0.2972, 0.1841, 0.8881], ["O", 0.4245, 0.6803, 0.2674], ["Hf", 0.0594, 0.6846, 0.5052], ["Hf", 0.8094, 0.6942, 0.6849], ["Hf", 0.822, 0.6834, 0.9931], ["Hf", 0.5194, 0.5247, 0.6005], ["O", 0.201, 0.7855, 0.5339], ["O", 0.7559, 0.825, 0.0712], ["Al", 0.6747, 0.9599, 0.0273], ["Hf", 0.8737, 0.2353, 0.4462], ["O", 0.1127, 0.1117, 0.6946], ["Al", 0.7963, 0.4936, 0.449], ["O", 0.0597, 0.017, 0.1772], ["Al", 0.4139, 0.3224, 0.383], ["O", 0.398, 0.548, 0.0635], ["O", 0.1903, 0.6562, 0.8849], ["O", 0.4592, 0.4472, 0.2786], ["Al", 0.5753, 0.8038, 0.5209], ["Hf", 0.507, 0.0593, 0.2221], ["O", 0.8198, 0.3667, 0.3391], ["Hf", 0.2302, 0.9367, 0.1522], ["O", 0.3089, 0.043, 0.5707], ["O", 0.5103, 0.6633, 0.4914], ["O", 0.0369, 0.2736, 0.5157], ["O", 0.7078, 0.3429, 0.1153], ["O", 0.3585, 0.9784, 0.284], ["O", 0.5531, 0.9093, 0.1276], ["O", 0.9857, 0.7566, 0.6768], ["Hf", 0.7097, 0.3914, 0.7675], ["O", 0.8778, 0.5312, 0.1053], ["O", 0.9253, 0.604, 0.8514], ["O", 0.2777, 0.2825, 0.6603], ["Hf", 0.1912, 0.1803, 0.5395], ["Hf", 0.4638, 0.1129, 0.9126], ["Al", 0.9715, 0.4543, 0.8766], ["O", 0.1001, 0.5205, 0.5347], ["O", 0.7186, 0.1927, 0.8119], ["O", 0.874, 0.0181, 0.6754], ["Hf", 0.7713, 0.2147, 0.9942], ["O", 0.2087, 0.5162, 0.238], ["O", 0.3114, 0.426, 0.8661], ["O", 0.3548, 0.0733, 0.076], ["O", 0.9197, 0.0925, 0.3699], ["Hf", 0.9411, 0.9154, 0.0803]]}, "structure_after_r2scan": {"lattice_angstrom": [[11.285, -0.005, 0.111], [-0.005, 11.255, -0.046], [0.111, -0.046, 10.985]], "sites_fractional": [["O", 0.9674, 0.854, 0.4681], ["O", 0.648, 0.7845, 0.3586], ["O", 0.631, 0.0835, 0.3371], ["Hf", 0.0422, 0.5825, 0.1701], ["Al", 0.0131, 0.4082, 0.5968], ["O", 0.5562, 0.3611, 0.6919], ["O", 0.7762, 0.597, 0.3229], ["Hf", 0.3453, 0.6025, 0.8886], ["Al", 0.343, 0.2312, 0.1094], ["O", 0.4599, 0.2906, 0.0171], ["Al", 0.3587, 0.5523, 0.2202], ["O", 0.8193, 0.0444, 0.0228], ["O", 0.8471, 0.3533, 0.8818], ["Al", 0.8548, 0.3887, 0.186], ["Al", 0.7334, 0.0914, 0.689], ["Al", 0.5787, 0.8052, 0.8318], ["Hf", 0.0174, 0.9516, 0.62], ["O", 0.0077, 0.6608, 0.3225], ["Hf", 0.5934, 0.6033, 0.332], ["O", 0.5988, 0.9554, 0.8841], ["O", 0.9047, 0.8359, 0.9041], ["O", 0.4116, 0.4123, 0.5236], ["Hf", 0.8233, 0.7626, 0.3824], ["Hf", 0.0611, 0.7707, 0.855], ["O", 0.2468, 0.2968, 0.3926], ["O", 0.8762, 0.6193, 0.5203], ["O", 0.4776, 0.2094, 0.4879], ["Al", 0.0151, 0.9606, 0.3348], ["O", 0.1188, 0.0204, 0.4644], ["O", 0.4817, 0.7292, 0.9281], ["O", 0.8549, 0.3981, 0.5853], ["O", 0.4538, 0.8964, 0.4892], ["O", 0.698, 0.5495, 0.6812], ["O", 0.3584, 0.9794, 0.8312], ["O", 0.9921, 0.7237, 0.0655], ["Hf", 0.1834, 0.0442, 0.8529], ["Hf", 0.4461, 0.9802, 0.6631], ["O", 0.6084, 0.1163, 0.0537], ["O", 0.4747, 0.1525, 0.7309], ["O", 0.6345, 0.4514, 0.9039], ["O", 0.7361, 0.7942, 0.5665], ["Al", 0.6095, 0.1269, 0.4848], ["O", 0.0512, 0.4033, 0.7485], ["O", 0.8974, 0.8737, 0.2539], ["O", 0.618, 0.6103, 0.1295], ["O", 0.7319, 0.1976, 0.5604], ["Hf", 0.5612, 0.4387, 0.0606], ["Hf", 0.4819, 0.7506, 0.1095], ["O", 0.0869, 0.1842, 0.9332], ["O", 0.618, 0.0201, 0.6036], ["Hf", 0.2797, 0.9063, 0.4383], ["O", 0.1591, 0.8654, 0.3003], ["O", 0.1195, 0.9211, 0.9794], ["O", 0.3109, 0.7943, 0.0927], ["O", 0.1973, 0.2769, 0.1471], ["Al", 0.1648, 0.3701, 0.2801], ["Al", 0.0607, 0.2764, 0.0613], ["O", 0.529, 0.82, 0.6856], ["Al", 0.4362, 0.2808, 0.6325], ["O", 0.1327, 0.8991, 0.7495], ["O", 0.9105, 0.2583, 0.1033], ["Hf", 0.1964, 0.3214, 0.8304], ["O", 0.64, 0.4752, 0.455], ["O", 0.077, 0.4158, 0.9833], ["O", 0.0199, 0.4052, 0.2344], ["O", 0.4141, 0.5993, 0.7275], ["O", 0.4236, 0.2249, 0.248], ["O", 0.7119, 0.7253, 0.845], ["O", 0.2993, 0.188, 0.8906], ["O", 0.4277, 0.6813, 0.2715], ["Hf", 0.0626, 0.6794, 0.4996], ["Hf", 0.8116, 0.6901, 0.6881], ["Hf", 0.815, 0.6825, 0.9968], ["Hf", 0.519, 0.5259, 0.6062], ["O", 0.2083, 0.7714, 0.5258], ["O", 0.7555, 0.8297, 0.0735], ["Al", 0.6756, 0.9629, 0.028], ["Hf", 0.8736, 0.2299, 0.4526], ["O", 0.1084, 0.1114, 0.6949], ["Al", 0.7958, 0.4909, 0.4529], ["O", 0.0591, 0.018, 0.1785], ["Al", 0.4135, 0.3246, 0.3831], ["O", 0.4036, 0.5522, 0.0648], ["O", 0.1809, 0.652, 0.8903], ["O", 0.4618, 0.4497, 0.2789], ["Al", 0.5796, 0.805, 0.5193], ["Hf", 0.5053, 0.0638, 0.2219], ["O", 0.8261, 0.3636, 0.3459], ["Hf", 0.2302, 0.9379, 0.1492], ["O", 0.3073, 0.0409, 0.5684], ["O", 0.518, 0.6622, 0.494], ["O", 0.0345, 0.2693, 0.5189], ["O", 0.7063, 0.3477, 0.1205], ["O", 0.3552, 0.9803, 0.2827], ["O", 0.5526, 0.9113, 0.1285], ["O", 0.9887, 0.7535, 0.6747], ["Hf", 0.7169, 0.3841, 0.7528], ["O", 0.8792, 0.5284, 0.1027], ["O", 0.9151, 0.5996, 0.8487], ["O", 0.277, 0.28, 0.6625], ["Hf", 0.1909, 0.178, 0.5399], ["Hf", 0.4674, 0.1169, 0.9108], ["Al", 0.9674, 0.4534, 0.8788], ["O", 0.0967, 0.513, 0.5229], ["O", 0.7079, 0.1892, 0.8161], ["O", 0.8691, 0.0202, 0.6761], ["Hf", 0.769, 0.2172, 0.9965], ["O", 0.2108, 0.5178, 0.2374], ["O", 0.3122, 0.432, 0.8743], ["O", 0.3572, 0.0747, 0.0739], ["O", 0.9183, 0.0854, 0.3796], ["Hf", 0.9387, 0.9181, 0.0783]]}, "run_times": ["r²SCAN and HSE06 on the channel's crystal in our DFT code (8 atoms): 28 s on 16 vCPUs (AMD EPYC).", "melt, quench and vibrations of the glass with PET-MAD, 6 runs (112 atoms): 1,629 to 2,533 s each on 4 vCPUs (AMD EPYC).", "r²SCAN relaxation of the glass in our DFT code, 6 runs (112 atoms): 223 to 724 s each on 16 vCPUs (AMD EPYC, Intel Xeon).", "levels of the glass in our DFT code, once with HSE06 and twice with dielectric-dependent PBE0, 6 runs (112 atoms): 414 to 774 s each on 16 vCPUs (AMD EPYC, Intel Xeon).", "melt and quench of the insulator on the channel with PET-MAD, 10 runs (254 atoms): 1,169 to 1,698 s each on 16 vCPUs (AMD EPYC).", "r²SCAN relaxation of the stack in our DFT code, 10 runs (254 atoms): 246 to 497 s each on 16 vCPUs (AMD EPYC, Intel Xeon)."]}